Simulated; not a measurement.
{"material": "amorphous B₀.₆Sc₀.₄O₁.₅ on 4H-SiC", "family": "amorphous insulators on GaN and silicon carbide", "design": {"channel": "4H-SiC", "host": "B", "guest": "Sc", "share": 0.4, "nitrogen": 0}, "what": "one periodic stack of amorphous B₀.₆Sc₀.₄O₁.₅ and 4H-SiC(0001), with two interfaces", "formula": "Sc18B26C120H24O78Si120", "method": "Quenched from the melt with the learned potential PET-MAD, and partly relaxed in r²SCAN with the channel's inner planes held. The barriers use this stack's line-up, HSE06 edges for the channel, and dielectric-dependent PBE0 edges for the vibrating glass. The channel is two mirrored halves, whose backs are capped with hydrogen and face each other across a gap.", "check_against_measurements": {"summary": "Barriers for holes were compared with 18 photoemission values from three groups, mostly of simple oxides on GaN. A change of insulator within one group's values was 0.63 eV off, against 1.03 eV for predicting no change, but among the metal oxides alone it was hardly better than predicting no change. Barriers for electrons failed the same check (1.6 eV off, no better than no change), and oxynitrides, the interface's own dipole and the other properties are unchecked.", "properties": {"barrier for holes": {"bar": "missed, with an error in a change of 0.63 eV, where 0.5 was allowed and predicting no change gives 1.03", "least_change_taken_as_resolved": "0.65 eV"}}, "failed": {"barrier for electrons": "an error in a change of 1.63 eV, against a bar of 0.50 and 1.60 for predicting no change"}}, "known_limit": "Against 12 measured cases on GaN and SiC, ten of this method's conduction edges were within about 0.8 eV, as often high as low. MgO's was about 3 eV too low, and that of an oxide of Al and Ti 1.5 eV too high. So a change in the barrier for electrons between insulators was no better than predicting none.", "caveats": ["By our own rule, a cell is partly crystallised if its cations' strongest Bragg peak is over half a perfect crystal's. Glassy ones have 0.15 to 0.4 of it, and some lie between.", "The hybrid's gaps of these glasses can miss those of real films by about 2 eV either way. Silica's is 9.9 eV against a measured 8.9 (Afanas'ev and Stesmans, 2000), and MgO's barriers on GaN are 2.3 eV for holes and 0.1 for electrons, against a measured 1.2 and 2.8 (Supardan and colleagues, 2019)."], "quench_ps": 13.8, "partly_crystallised": false, "strongest_bragg_peak_of_the_cations": 0.148, "barriers_ev": {"electrons": 2.6, "holes": 2.019}, "r2scan_gap_at_one_k_point_ev": 2.951, "largest_force_left_ev_angstrom": 0.064, "structure_from_learned_potential": {"lattice_angstrom": [[9.228, 5.328, 0.0], [-9.228, 5.328, 0.0], [0.0, 0.0, 45.931]], "sites_fractional": [["Si", 0.0032, 0.5046, 0.5954], ["Si", 0.1724, 0.8395, 0.5948], ["Si", 0.9975, 0.9975, 0.5959], ["Si", 0.1665, 0.3427, 0.5966], ["Si", 0.3293, 0.6675, 0.597], ["Si", 0.3306, 0.1645, 0.5972], ["Si", 0.503, 0.5063, 0.5964], ["Si", 0.6626, 0.8286, 0.5966], ["Si", 0.504, 0.0041, 0.5968], ["Si", 0.6728, 0.3396, 0.5982], ["Si", 0.8395, 0.675, 0.596], ["Si", 0.8345, 0.1687, 0.5964], ["C", 0.168, 0.671, 0.582], ["C", 0.3385, 0.0045, 0.5821], ["C", 0.1647, 0.1702, 0.5846], ["C", 0.3355, 0.5045, 0.5826], ["C", 0.4984, 0.8338, 0.5839], ["C", 0.4998, 0.3347, 0.5852], ["C", 0.6705, 0.6689, 0.5821], ["C", 0.8303, 0.9986, 0.5836], ["C", 0.6688, 0.1706, 0.5835], ["C", 0.8367, 0.5064, 0.5833], ["C", 0.0047, 0.8372, 0.5817], ["C", 0.9985, 0.3353, 0.5821], ["Si", 0.167, 0.6674, 0.5413], ["Si", 0.3346, 0.0009, 0.5414], ["Si", 0.1663, 0.1676, 0.5424], ["Si", 0.3337, 0.5009, 0.5418], ["Si", 0.4993, 0.833, 0.5421], ["Si", 0.4999, 0.3333, 0.5427], ["Si", 0.6674, 0.667, 0.5415], ["Si", 0.8325, 0.9995, 0.542], ["Si", 0.6669, 0.1675, 0.5421], ["Si", 0.8338, 0.5011, 0.542], ["Si", 0.0006, 0.8336, 0.5412], ["Si", 0.9995, 0.3334, 0.5415], ["C", 0.1667, 0.5, 0.5282], ["C", 0.3333, 0.8333, 0.5282], ["C", 0.1667, 1.0, 0.5282], ["C", 0.3333, 0.3333, 0.5282], ["C", 0.5, 0.6667, 0.5282], ["C", 0.5, 0.1667, 0.5282], ["C", 0.6667, 0.5, 0.5282], ["C", 0.8333, 0.8333, 0.5282], ["C", 0.6667, 1.0, 0.5282], ["C", 0.8333, 0.3333, 0.5282], ["C", 0.0, 0.6667, 0.5282], ["C", 0.0, 0.1667, 0.5282], ["Si", 0.1667, 0.5, 0.487], ["Si", 0.3333, 0.8333, 0.487], ["Si", 0.1667, 1.0, 0.487], ["Si", 0.3333, 0.3333, 0.487], ["Si", 0.5, 0.6667, 0.487], ["Si", 0.5, 0.1667, 0.487], ["Si", 0.6667, 0.5, 0.487], ["Si", 0.8333, 0.8333, 0.487], ["Si", 0.6667, 1.0, 0.487], ["Si", 0.8333, 0.3333, 0.487], ["Si", 0.0, 0.6667, 0.487], ["Si", 0.0, 0.1667, 0.487], ["C", 0.1667, 0.6667, 0.4733], ["C", 0.3333, 0.0, 0.4733], ["C", 0.1667, 0.1667, 0.4733], ["C", 0.3333, 0.5, 0.4733], ["C", 0.5, 0.8333, 0.4733], ["C", 0.5, 0.3333, 0.4733], ["C", 0.6667, 0.6667, 0.4733], ["C", 0.8333, 0.0, 0.4733], ["C", 0.6667, 0.1667, 0.4733], ["C", 0.8333, 0.5, 0.4733], ["C", 0.0, 0.8333, 0.4733], ["C", 0.0, 0.3333, 0.4733], ["Si", 0.1667, 0.6667, 0.4322], ["Si", 0.3333, 0.0, 0.4322], ["Si", 0.1667, 0.1667, 0.4322], ["Si", 0.3333, 0.5, 0.4322], ["Si", 0.5, 0.8333, 0.4322], ["Si", 0.5, 0.3333, 0.4322], ["Si", 0.6667, 0.6667, 0.4322], ["Si", 0.8333, 0.0, 0.4322], ["Si", 0.6667, 0.1667, 0.4322], ["Si", 0.8333, 0.5, 0.4322], ["Si", 0.0, 0.8333, 0.4322], ["Si", 0.0, 0.3333, 0.4322], ["C", 1.0, 0.5, 0.4186], ["C", 0.1667, 0.8333, 0.4186], ["C", 0.0, 0.0, 0.4186], ["C", 0.1667, 0.3333, 0.4186], ["C", 0.3333, 0.6667, 0.4186], ["C", 0.3333, 0.1667, 0.4186], ["C", 0.5, 0.5, 0.4186], ["C", 0.6667, 0.8333, 0.4186], ["C", 0.5, 1.0, 0.4186], ["C", 0.6667, 0.3333, 0.4186], ["C", 0.8333, 0.6667, 0.4186], ["C", 0.8333, 0.1667, 0.4186], ["Si", 1.0, 0.5, 0.3774], ["Si", 0.1667, 0.8333, 0.3774], ["Si", 0.0, 0.0, 0.3774], ["Si", 0.1667, 0.3333, 0.3774], ["Si", 0.3333, 0.6667, 0.3774], ["Si", 0.3333, 0.1667, 0.3774], ["Si", 0.5, 0.5, 0.3774], ["Si", 0.6667, 0.8333, 0.3774], ["Si", 0.5, 1.0, 0.3774], ["Si", 0.6667, 0.3333, 0.3774], ["Si", 0.8333, 0.6667, 0.3774], ["Si", 0.8333, 0.1667, 0.3774], ["C", 0.1667, 0.6667, 0.3636], ["C", 0.3333, 0.0, 0.3636], ["C", 0.1667, 0.1667, 0.3636], ["C", 0.3333, 0.5, 0.3636], ["C", 0.5, 0.8333, 0.3636], ["C", 0.5, 0.3333, 0.3636], ["C", 0.6667, 0.6667, 0.3636], ["C", 0.8333, 0.0, 0.3636], ["C", 0.6667, 0.1667, 0.3636], ["C", 0.8333, 0.5, 0.3636], ["C", 0.0, 0.8333, 0.3636], ["C", 0.0, 0.3333, 0.3636], ["H", 0.1667, 0.6667, 0.3403], ["H", 0.3333, 0.0, 0.3403], ["H", 0.1667, 0.1667, 0.3403], ["H", 0.3333, 0.5, 0.3403], ["H", 0.5, 0.8333, 0.3403], ["H", 0.5, 0.3333, 0.3403], ["H", 0.6667, 0.6667, 0.3403], ["H", 0.8333, 0.0, 0.3403], ["H", 0.6667, 0.1667, 0.3403], ["H", 0.8333, 0.5, 0.3403], ["H", 0.0, 0.8333, 0.3403], ["H", 0.0, 0.3333, 0.3403], ["Si", 0.0014, 0.4985, 0.0011], ["Si", 0.1671, 0.8313, 0.9997], ["Si", 0.9986, 0.0005, 0.9993], ["Si", 0.165, 0.3402, 0.9995], ["Si", 0.3377, 0.6725, 0.001], ["Si", 0.3322, 0.1665, 0.9993], ["Si", 0.504, 0.5016, 0.9993], ["Si", 0.667, 0.8345, 0.9992], ["Si", 0.5016, 0.001, 0.0005], ["Si", 0.6698, 0.334, 0.0], ["Si", 0.8352, 0.6681, 0.0009], ["Si", 0.8321, 0.1656, 0.9994], ["C", 0.1678, 0.6669, 0.014], ["C", 0.3328, 0.0001, 0.0131], ["C", 0.1665, 0.1706, 0.0119], ["C", 0.3362, 0.5024, 0.0129], ["C", 0.503, 0.8365, 0.0144], ["C", 0.5006, 0.3331, 0.0127], ["C", 0.6679, 0.6679, 0.0137], ["C", 0.8332, 0.0001, 0.0133], ["C", 0.6673, 0.1673, 0.0137], ["C", 0.8353, 0.5007, 0.0138], ["C", 0.0027, 0.8357, 0.0134], ["C", 0.9979, 0.3315, 0.0144], ["Si", 0.1669, 0.6669, 0.055], ["Si", 0.3331, 0.0, 0.0546], ["Si", 0.1665, 0.1676, 0.0542], ["Si", 0.334, 0.5003, 0.0545], ["Si", 0.5008, 0.834, 0.0551], ["Si", 0.5, 0.3333, 0.0544], ["Si", 0.6666, 0.667, 0.0547], ["Si", 0.8331, 0.9999, 0.0545], ["Si", 0.6669, 0.1668, 0.0548], ["Si", 0.8336, 0.4999, 0.0549], ["Si", 0.0005, 0.8339, 0.0547], ["Si", 0.9994, 0.3325, 0.0551], ["C", 0.1667, 0.5, 0.0684], ["C", 0.3333, 0.8333, 0.0684], ["C", 0.1667, 1.0, 0.0684], ["C", 0.3333, 0.3333, 0.0684], ["C", 0.5, 0.6667, 0.0684], ["C", 0.5, 0.1667, 0.0684], ["C", 0.6667, 0.5, 0.0684], ["C", 0.8333, 0.8333, 0.0684], ["C", 0.6667, 1.0, 0.0684], ["C", 0.8333, 0.3333, 0.0684], ["C", 0.0, 0.6667, 0.0684], ["C", 0.0, 0.1667, 0.0684], ["Si", 0.1667, 0.5, 0.1096], ["Si", 0.3333, 0.8333, 0.1096], ["Si", 0.1667, 1.0, 0.1096], ["Si", 0.3333, 0.3333, 0.1096], ["Si", 0.5, 0.6667, 0.1096], ["Si", 0.5, 0.1667, 0.1096], ["Si", 0.6667, 0.5, 0.1096], ["Si", 0.8333, 0.8333, 0.1096], ["Si", 0.6667, 1.0, 0.1096], ["Si", 0.8333, 0.3333, 0.1096], ["Si", 0.0, 0.6667, 0.1096], ["Si", 0.0, 0.1667, 0.1096], ["C", 0.1667, 0.6667, 0.1234], ["C", 0.3333, 0.0, 0.1234], ["C", 0.1667, 0.1667, 0.1234], ["C", 0.3333, 0.5, 0.1234], ["C", 0.5, 0.8333, 0.1234], ["C", 0.5, 0.3333, 0.1234], ["C", 0.6667, 0.6667, 0.1234], ["C", 0.8333, 0.0, 0.1234], ["C", 0.6667, 0.1667, 0.1234], ["C", 0.8333, 0.5, 0.1234], ["C", 0.0, 0.8333, 0.1234], ["C", 0.0, 0.3333, 0.1234], ["Si", 0.1667, 0.6667, 0.1645], ["Si", 0.3333, 0.0, 0.1645], ["Si", 0.1667, 0.1667, 0.1645], ["Si", 0.3333, 0.5, 0.1645], ["Si", 0.5, 0.8333, 0.1645], ["Si", 0.5, 0.3333, 0.1645], ["Si", 0.6667, 0.6667, 0.1645], ["Si", 0.8333, 0.0, 0.1645], ["Si", 0.6667, 0.1667, 0.1645], ["Si", 0.8333, 0.5, 0.1645], ["Si", 0.0, 0.8333, 0.1645], ["Si", 0.0, 0.3333, 0.1645], ["C", 1.0, 0.5, 0.178], ["C", 0.1667, 0.8333, 0.178], ["C", 0.0, 0.0, 0.178], ["C", 0.1667, 0.3333, 0.178], ["C", 0.3333, 0.6667, 0.178], ["C", 0.3333, 0.1667, 0.178], ["C", 0.5, 0.5, 0.178], ["C", 0.6667, 0.8333, 0.178], ["C", 0.5, 1.0, 0.178], ["C", 0.6667, 0.3333, 0.178], ["C", 0.8333, 0.6667, 0.178], ["C", 0.8333, 0.1667, 0.178], ["Si", 1.0, 0.5, 0.2193], ["Si", 0.1667, 0.8333, 0.2193], ["Si", 0.0, 0.0, 0.2193], ["Si", 0.1667, 0.3333, 0.2193], ["Si", 0.3333, 0.6667, 0.2193], ["Si", 0.3333, 0.1667, 0.2193], ["Si", 0.5, 0.5, 0.2193], ["Si", 0.6667, 0.8333, 0.2193], ["Si", 0.5, 1.0, 0.2193], ["Si", 0.6667, 0.3333, 0.2193], ["Si", 0.8333, 0.6667, 0.2193], ["Si", 0.8333, 0.1667, 0.2193], ["C", 0.1667, 0.6667, 0.233], ["C", 0.3333, 0.0, 0.233], ["C", 0.1667, 0.1667, 0.233], ["C", 0.3333, 0.5, 0.233], ["C", 0.5, 0.8333, 0.233], ["C", 0.5, 0.3333, 0.233], ["C", 0.6667, 0.6667, 0.233], ["C", 0.8333, 0.0, 0.233], ["C", 0.6667, 0.1667, 0.233], ["C", 0.8333, 0.5, 0.233], ["C", 0.0, 0.8333, 0.233], ["C", 0.0, 0.3333, 0.233], ["H", 0.1667, 0.6667, 0.2563], ["H", 0.3333, 0.0, 0.2563], ["H", 0.1667, 0.1667, 0.2563], ["H", 0.3333, 0.5, 0.2563], ["H", 0.5, 0.8333, 0.2563], ["H", 0.5, 0.3333, 0.2563], ["H", 0.6667, 0.6667, 0.2563], ["H", 0.8333, 0.0, 0.2563], ["H", 0.6667, 0.1667, 0.2563], ["H", 0.8333, 0.5, 0.2563], ["H", 0.0, 0.8333, 0.2563], ["H", 0.0, 0.3333, 0.2563], ["O", 0.1667, 0.7821, 0.8512], ["O", 0.215, 0.9747, 0.6747], ["Sc", 0.2158, 0.3483, 0.8067], ["O", 0.7761, 0.1313, 0.9073], ["O", 0.731, 0.8043, 0.7161], ["Sc", 0.0902, 0.6594, 0.8144], ["B", 0.1322, 0.3735, 0.8658], ["O", 0.9615, 0.7639, 0.8289], ["O", 0.8805, 0.8466, 0.6745], ["O", 0.3644, 0.6971, 0.9115], ["B", 0.2938, 0.1393, 0.935], ["O", 0.4425, 0.9524, 0.6826], ["O", 0.8578, 0.8768, 0.9118], ["O", 0.4712, 0.0136, 0.9104], ["B", 0.8072, 0.1947, 0.6585], ["Sc", 0.3429, 0.849, 0.9377], ["B", 0.784, 0.7307, 0.9085], ["B", 0.0297, 0.7467, 0.7076], ["O", 0.8246, 0.1614, 0.9638], ["O", 0.3057, 0.13, 0.6323], ["O", 0.0281, 0.5145, 0.6309], ["O", 0.657, 0.829, 0.9637], ["O", 0.7682, 0.2151, 0.8199], ["O", 0.3737, 0.2612, 0.9157], ["O", 0.2949, 0.6489, 0.6327], ["O", 0.1913, 0.2968, 0.8507], ["B", 0.4931, 0.0618, 0.8813], ["O", 0.4235, 0.67, 0.7586], ["Sc", 0.6917, 0.5026, 0.9374], ["O", 0.0378, 0.7185, 0.7768], ["O", 0.8965, 0.3665, 0.7664], ["O", 0.5912, 0.6574, 0.6755], ["Sc", 0.8431, 0.4898, 0.6626], ["O", 0.1619, 0.7709, 0.7182], ["B", 0.5412, 0.0202, 0.6614], ["O", 0.9816, 0.9658, 0.6311], ["Sc", 0.2292, 0.7891, 0.6743], ["O", 0.6783, 0.3372, 0.9643], ["O", 0.6432, 0.7978, 0.6322], ["Sc", 0.2377, 0.8407, 0.7592], ["O", 0.9489, 0.0295, 0.7127], ["B", 0.373, 0.6724, 0.7862], ["O", 0.9518, 0.8008, 0.7211], ["Sc", 0.3558, 0.2423, 0.7536], ["B", 0.4843, 0.2521, 0.9005], ["B", 0.1045, 0.4528, 0.951], ["O", 0.002, 0.6784, 0.681], ["O", 0.0952, 0.2632, 0.689], ["O", 0.6221, 0.3202, 0.9102], ["O", 0.7164, 0.4265, 0.6943], ["Sc", 0.7955, 0.1599, 0.8609], ["O", 0.2428, 0.5038, 0.8778], ["O", 0.6775, 0.1165, 0.6719], ["Sc", 0.6603, 0.1631, 0.936], ["Sc", 0.9975, 0.095, 0.7604], ["O", 0.9938, 0.3346, 0.8647], ["O", 0.8658, 0.6632, 0.9112], ["O", 0.348, 0.6879, 0.9655], ["B", 0.0784, 0.1574, 0.7082], ["O", 0.841, 0.6673, 0.9654], ["O", 0.0974, 0.9709, 0.8564], ["O", 0.8165, 0.1179, 0.7773], ["O", 0.5153, 0.2928, 0.7251], ["B", 0.0567, 0.3585, 0.6792], ["Sc", 0.1975, 0.1476, 0.8812], ["B", 0.2458, 0.5653, 0.9036], ["B", 0.0775, 0.8358, 0.8481], ["O", 0.9106, 0.3157, 0.6738], ["O", 0.3273, 0.164, 0.9635], ["O", 0.1646, 0.3813, 0.6309], ["O", 0.0792, 0.4651, 0.8051], ["O", 0.5055, 0.9992, 0.6324], ["O", 0.1327, 0.494, 0.9229], ["Sc", 0.8272, 0.6895, 0.7658], ["B", 0.5007, 0.5396, 0.7929], ["O", 0.095, 0.3246, 0.7689], ["O", 0.5011, 0.0006, 0.9646], ["O", 0.2955, 0.7387, 0.7923], ["O", 0.5195, 0.5105, 0.9632], ["O", 0.6366, 0.6395, 0.9114], ["Sc", 0.976, 0.9609, 0.8173], ["B", 0.2345, 0.9991, 0.6465], ["O", 0.178, 0.188, 0.7296], ["O", 0.8544, 0.7002, 0.6325], ["O", 0.7004, 0.3565, 0.6326], ["O", 0.1675, 0.8241, 0.9634], ["B", 0.6066, 0.734, 0.7006], ["O", 0.0713, 0.1744, 0.9055], ["Sc", 0.5083, 0.6715, 0.94], ["O", 0.516, 0.5348, 0.6316], ["B", 0.9056, 0.8384, 0.6469], ["O", 0.1553, 0.3674, 0.9638], ["O", 0.5743, 0.0465, 0.8623], ["O", 0.484, 0.7318, 0.7097], ["B", 0.6538, 0.4184, 0.7206], ["O", 0.9916, 0.9932, 0.9637], ["O", 0.6921, 0.1773, 0.7415], ["B", 0.8068, 0.1267, 0.8082], ["Sc", 0.5043, 0.086, 0.7233], ["O", 0.8372, 0.1622, 0.6319], ["O", 0.1384, 0.1359, 0.7947], ["O", 0.2012, 0.0129, 0.9215], ["B", 0.5815, 0.6639, 0.6466], ["O", 0.435, 0.16, 0.8768], ["O", 0.4122, 0.391, 0.7867], ["O", 0.1888, 0.863, 0.6308], ["O", 0.0154, 0.4914, 0.9655], ["B", 0.1666, 0.5106, 0.6418], ["B", 0.452, 0.7661, 0.7363], ["B", 0.0222, 0.3896, 0.7801], ["O", 0.1556, 0.5025, 0.6731], ["B", 0.795, 0.2239, 0.7613], ["O", 0.4007, 0.586, 0.8051], ["B", 0.8764, 0.8663, 0.7048], ["Sc", 0.0051, 0.8395, 0.9391], ["O", 0.8997, 0.9002, 0.7771], ["Sc", 0.9032, 0.0759, 0.9292], ["O", 0.8493, 0.0496, 0.8267], ["O", 0.715, 0.5199, 0.7412], ["O", 0.3437, 0.0545, 0.7539], ["O", 0.6408, 0.6219, 0.7903], ["O", 0.4345, 0.8812, 0.7403]]}, "structure_after_r2scan": {"lattice_angstrom": [[9.228, 5.328, 0.0], [-9.228, 5.328, 0.0], [0.0, 0.0, 45.931]], "sites_fractional": [["Si", 0.0021, 0.5009, 0.5957], ["Si", 0.1714, 0.8371, 0.5948], ["Si", 0.9967, 0.9952, 0.5962], ["Si", 0.166, 0.3389, 0.5965], ["Si", 0.3279, 0.6646, 0.5973], ["Si", 0.33, 0.1617, 0.5974], ["Si", 0.5019, 0.5035, 0.5963], ["Si", 0.6619, 0.8262, 0.5968], ["Si", 0.5034, 0.0015, 0.5969], ["Si", 0.6719, 0.3368, 0.5985], ["Si", 0.8386, 0.6724, 0.5959], ["Si", 0.8338, 0.1657, 0.5964], ["C", 0.1669, 0.6684, 0.5823], ["C", 0.338, 0.0021, 0.5822], ["C", 0.1645, 0.1676, 0.5847], ["C", 0.3347, 0.5021, 0.5827], ["C", 0.4976, 0.8315, 0.5842], ["C", 0.4992, 0.3323, 0.5853], ["C", 0.6696, 0.6667, 0.5821], ["C", 0.8299, 0.9964, 0.5837], ["C", 0.6681, 0.1681, 0.5836], ["C", 0.836, 0.5038, 0.5835], ["C", 0.0039, 0.8351, 0.5817], ["C", 0.9979, 0.3324, 0.5822], ["Si", 0.1667, 0.667, 0.5415], ["Si", 0.3347, 0.0006, 0.5416], ["Si", 0.1661, 0.167, 0.5425], ["Si", 0.3336, 0.5006, 0.5419], ["Si", 0.4991, 0.8325, 0.5423], ["Si", 0.4997, 0.3327, 0.5428], ["Si", 0.6674, 0.6667, 0.5416], ["Si", 0.8323, 0.999, 0.5421], ["Si", 0.6668, 0.1671, 0.5423], ["Si", 0.8339, 0.5008, 0.5421], ["Si", 0.0005, 0.8332, 0.5413], ["Si", 0.9992, 0.3329, 0.5416], ["C", 0.1667, 0.5, 0.5282], ["C", 0.3333, 0.8333, 0.5282], ["C", 0.1667, 1.0, 0.5282], ["C", 0.3333, 0.3333, 0.5282], ["C", 0.5, 0.6667, 0.5282], ["C", 0.5, 0.1667, 0.5282], ["C", 0.6667, 0.5, 0.5282], ["C", 0.8333, 0.8333, 0.5282], ["C", 0.6667, 1.0, 0.5282], ["C", 0.8333, 0.3333, 0.5282], ["C", 0.0, 0.6667, 0.5282], ["C", 0.0, 0.1667, 0.5282], ["Si", 0.1667, 0.5, 0.487], ["Si", 0.3333, 0.8333, 0.487], ["Si", 0.1667, 1.0, 0.487], ["Si", 0.3333, 0.3333, 0.487], ["Si", 0.5, 0.6667, 0.487], ["Si", 0.5, 0.1667, 0.487], ["Si", 0.6667, 0.5, 0.487], ["Si", 0.8333, 0.8333, 0.487], ["Si", 0.6667, 1.0, 0.487], ["Si", 0.8333, 0.3333, 0.487], ["Si", 0.0, 0.6667, 0.487], ["Si", 0.0, 0.1667, 0.487], ["C", 0.1667, 0.6667, 0.4733], ["C", 0.3333, 0.0, 0.4733], ["C", 0.1667, 0.1667, 0.4733], ["C", 0.3333, 0.5, 0.4733], ["C", 0.5, 0.8333, 0.4733], ["C", 0.5, 0.3333, 0.4733], ["C", 0.6667, 0.6667, 0.4733], ["C", 0.8333, 0.0, 0.4733], ["C", 0.6667, 0.1667, 0.4733], ["C", 0.8333, 0.5, 0.4733], ["C", 0.0, 0.8333, 0.4733], ["C", 0.0, 0.3333, 0.4733], ["Si", 0.1667, 0.6667, 0.4322], ["Si", 0.3333, 0.0, 0.4322], ["Si", 0.1667, 0.1667, 0.4322], ["Si", 0.3333, 0.5, 0.4322], ["Si", 0.5, 0.8333, 0.4322], ["Si", 0.5, 0.3333, 0.4322], ["Si", 0.6667, 0.6667, 0.4322], ["Si", 0.8333, 0.0, 0.4322], ["Si", 0.6667, 0.1667, 0.4322], ["Si", 0.8333, 0.5, 0.4322], ["Si", 0.0, 0.8333, 0.4322], ["Si", 0.0, 0.3333, 0.4322], ["C", 1.0, 0.5, 0.4186], ["C", 0.1667, 0.8333, 0.4186], ["C", 0.0, 0.0, 0.4186], ["C", 0.1667, 0.3333, 0.4186], ["C", 0.3333, 0.6667, 0.4186], ["C", 0.3333, 0.1667, 0.4186], ["C", 0.5, 0.5, 0.4186], ["C", 0.6667, 0.8333, 0.4186], ["C", 0.5, 1.0, 0.4186], ["C", 0.6667, 0.3333, 0.4186], ["C", 0.8333, 0.6667, 0.4186], ["C", 0.8333, 0.1667, 0.4186], ["Si", 1.0, 0.5, 0.3774], ["Si", 0.1667, 0.8333, 0.3774], ["Si", 0.0, 0.0, 0.3774], ["Si", 0.1667, 0.3333, 0.3774], ["Si", 0.3333, 0.6667, 0.3774], ["Si", 0.3333, 0.1667, 0.3774], ["Si", 0.5, 0.5, 0.3774], ["Si", 0.6667, 0.8333, 0.3774], ["Si", 0.5, 1.0, 0.3774], ["Si", 0.6667, 0.3333, 0.3774], ["Si", 0.8333, 0.6667, 0.3774], ["Si", 0.8333, 0.1667, 0.3774], ["C", 0.1667, 0.6667, 0.3636], ["C", 0.3333, 0.0, 0.3636], ["C", 0.1667, 0.1667, 0.3636], ["C", 0.3333, 0.5, 0.3636], ["C", 0.5, 0.8333, 0.3636], ["C", 0.5, 0.3333, 0.3636], ["C", 0.6667, 0.6667, 0.3636], ["C", 0.8333, 0.0, 0.3636], ["C", 0.6667, 0.1667, 0.3636], ["C", 0.8333, 0.5, 0.3636], ["C", 0.0, 0.8333, 0.3636], ["C", 0.0, 0.3333, 0.3636], ["H", 0.1667, 0.6667, 0.3403], ["H", 0.3333, 0.0, 0.3403], ["H", 0.1667, 0.1667, 0.3403], ["H", 0.3333, 0.5, 0.3403], ["H", 0.5, 0.8333, 0.3403], ["H", 0.5, 0.3333, 0.3403], ["H", 0.6667, 0.6667, 0.3403], ["H", 0.8333, 0.0, 0.3403], ["H", 0.6667, 0.1667, 0.3403], ["H", 0.8333, 0.5, 0.3403], ["H", 0.0, 0.8333, 0.3403], ["H", 0.0, 0.3333, 0.3403], ["Si", 0.9997, 0.4964, 0.0013], ["Si", 0.165, 0.8289, 0.0], ["Si", 0.9963, 0.9978, 0.9994], ["Si", 0.1629, 0.3376, 0.9997], ["Si", 0.3355, 0.6699, 0.0012], ["Si", 0.3297, 0.164, 0.9994], ["Si", 0.5018, 0.4991, 0.9995], ["Si", 0.6645, 0.8318, 0.9992], ["Si", 0.499, 0.9984, 0.0007], ["Si", 0.6676, 0.3315, 0.0001], ["Si", 0.8328, 0.6653, 0.001], ["Si", 0.8299, 0.1635, 0.9995], ["C", 0.1661, 0.6648, 0.0142], ["C", 0.3309, 0.9984, 0.0132], ["C", 0.1645, 0.1683, 0.012], ["C", 0.3343, 0.5001, 0.013], ["C", 0.5011, 0.8344, 0.0145], ["C", 0.4985, 0.3307, 0.0127], ["C", 0.6661, 0.6659, 0.0137], ["C", 0.8313, 0.998, 0.0132], ["C", 0.6652, 0.1651, 0.0137], ["C", 0.8335, 0.4987, 0.0138], ["C", 0.0005, 0.8332, 0.0135], ["C", 0.9961, 0.3295, 0.0145], ["Si", 0.1666, 0.6665, 0.055], ["Si", 0.3328, 0.9996, 0.0546], ["Si", 0.166, 0.1672, 0.0541], ["Si", 0.3337, 0.4999, 0.0545], ["Si", 0.5006, 0.8337, 0.055], ["Si", 0.4996, 0.3328, 0.0544], ["Si", 0.6664, 0.6667, 0.0547], ["Si", 0.8327, 0.9994, 0.0544], ["Si", 0.6665, 0.1663, 0.0547], ["Si", 0.8334, 0.4995, 0.0549], ["Si", 0.0001, 0.8334, 0.0547], ["Si", 0.9989, 0.332, 0.055], ["C", 0.1667, 0.5, 0.0684], ["C", 0.3333, 0.8333, 0.0684], ["C", 0.1667, 1.0, 0.0684], ["C", 0.3333, 0.3333, 0.0684], ["C", 0.5, 0.6667, 0.0684], ["C", 0.5, 0.1667, 0.0684], ["C", 0.6667, 0.5, 0.0684], ["C", 0.8333, 0.8333, 0.0684], ["C", 0.6667, 1.0, 0.0684], ["C", 0.8333, 0.3333, 0.0684], ["C", 0.0, 0.6667, 0.0684], ["C", 0.0, 0.1667, 0.0684], ["Si", 0.1667, 0.5, 0.1096], ["Si", 0.3333, 0.8333, 0.1096], ["Si", 0.1667, 1.0, 0.1096], ["Si", 0.3333, 0.3333, 0.1096], ["Si", 0.5, 0.6667, 0.1096], ["Si", 0.5, 0.1667, 0.1096], ["Si", 0.6667, 0.5, 0.1096], ["Si", 0.8333, 0.8333, 0.1096], ["Si", 0.6667, 1.0, 0.1096], ["Si", 0.8333, 0.3333, 0.1096], ["Si", 0.0, 0.6667, 0.1096], ["Si", 0.0, 0.1667, 0.1096], ["C", 0.1667, 0.6667, 0.1234], ["C", 0.3333, 0.0, 0.1234], ["C", 0.1667, 0.1667, 0.1234], ["C", 0.3333, 0.5, 0.1234], ["C", 0.5, 0.8333, 0.1234], ["C", 0.5, 0.3333, 0.1234], ["C", 0.6667, 0.6667, 0.1234], ["C", 0.8333, 0.0, 0.1234], ["C", 0.6667, 0.1667, 0.1234], ["C", 0.8333, 0.5, 0.1234], ["C", 0.0, 0.8333, 0.1234], ["C", 0.0, 0.3333, 0.1234], ["Si", 0.1667, 0.6667, 0.1645], ["Si", 0.3333, 0.0, 0.1645], ["Si", 0.1667, 0.1667, 0.1645], ["Si", 0.3333, 0.5, 0.1645], ["Si", 0.5, 0.8333, 0.1645], ["Si", 0.5, 0.3333, 0.1645], ["Si", 0.6667, 0.6667, 0.1645], ["Si", 0.8333, 0.0, 0.1645], ["Si", 0.6667, 0.1667, 0.1645], ["Si", 0.8333, 0.5, 0.1645], ["Si", 0.0, 0.8333, 0.1645], ["Si", 0.0, 0.3333, 0.1645], ["C", 1.0, 0.5, 0.178], ["C", 0.1667, 0.8333, 0.178], ["C", 0.0, 0.0, 0.178], ["C", 0.1667, 0.3333, 0.178], ["C", 0.3333, 0.6667, 0.178], ["C", 0.3333, 0.1667, 0.178], ["C", 0.5, 0.5, 0.178], ["C", 0.6667, 0.8333, 0.178], ["C", 0.5, 1.0, 0.178], ["C", 0.6667, 0.3333, 0.178], ["C", 0.8333, 0.6667, 0.178], ["C", 0.8333, 0.1667, 0.178], ["Si", 1.0, 0.5, 0.2193], ["Si", 0.1667, 0.8333, 0.2193], ["Si", 0.0, 0.0, 0.2193], ["Si", 0.1667, 0.3333, 0.2193], ["Si", 0.3333, 0.6667, 0.2193], ["Si", 0.3333, 0.1667, 0.2193], ["Si", 0.5, 0.5, 0.2193], ["Si", 0.6667, 0.8333, 0.2193], ["Si", 0.5, 1.0, 0.2193], ["Si", 0.6667, 0.3333, 0.2193], ["Si", 0.8333, 0.6667, 0.2193], ["Si", 0.8333, 0.1667, 0.2193], ["C", 0.1667, 0.6667, 0.233], ["C", 0.3333, 0.0, 0.233], ["C", 0.1667, 0.1667, 0.233], ["C", 0.3333, 0.5, 0.233], ["C", 0.5, 0.8333, 0.233], ["C", 0.5, 0.3333, 0.233], ["C", 0.6667, 0.6667, 0.233], ["C", 0.8333, 0.0, 0.233], ["C", 0.6667, 0.1667, 0.233], ["C", 0.8333, 0.5, 0.233], ["C", 0.0, 0.8333, 0.233], ["C", 0.0, 0.3333, 0.233], ["H", 0.1667, 0.6667, 0.2563], ["H", 0.3333, 0.0, 0.2563], ["H", 0.1667, 0.1667, 0.2563], ["H", 0.3333, 0.5, 0.2563], ["H", 0.5, 0.8333, 0.2563], ["H", 0.5, 0.3333, 0.2563], ["H", 0.6667, 0.6667, 0.2563], ["H", 0.8333, 0.0, 0.2563], ["H", 0.6667, 0.1667, 0.2563], ["H", 0.8333, 0.5, 0.2563], ["H", 0.0, 0.8333, 0.2563], ["H", 0.0, 0.3333, 0.2563], ["O", 0.1594, 0.7555, 0.8524], ["O", 0.2366, 0.9708, 0.6751], ["Sc", 0.2094, 0.3193, 0.8078], ["O", 0.7632, 0.1146, 0.9077], ["O", 0.74, 0.7937, 0.7164], ["Sc", 0.0931, 0.6342, 0.8154], ["B", 0.1193, 0.3541, 0.8664], ["O", 0.9564, 0.7352, 0.8287], ["O", 0.8923, 0.8423, 0.675], ["O", 0.3551, 0.6849, 0.9111], ["B", 0.2853, 0.1324, 0.9353], ["O", 0.4502, 0.9247, 0.6824], ["O", 0.8513, 0.8678, 0.9122], ["O", 0.4614, 0.0046, 0.9108], ["B", 0.8097, 0.1855, 0.659], ["Sc", 0.3358, 0.8402, 0.9383], ["B", 0.7783, 0.7218, 0.9086], ["B", 0.0385, 0.7387, 0.7072], ["O", 0.82, 0.1575, 0.9639], ["O", 0.306, 0.1256, 0.6325], ["O", 0.0254, 0.5059, 0.6315], ["O", 0.6521, 0.8236, 0.9635], ["O", 0.7553, 0.185, 0.8196], ["O", 0.3626, 0.2532, 0.9158], ["O", 0.2917, 0.6437, 0.6333], ["O", 0.1797, 0.277, 0.852], ["B", 0.4805, 0.051, 0.8817], ["O", 0.4302, 0.6456, 0.7603], ["Sc", 0.6862, 0.4958, 0.9376], ["O", 0.0403, 0.6911, 0.7774], ["O", 0.8922, 0.3358, 0.7674], ["O", 0.6045, 0.6523, 0.675], ["Sc", 0.8467, 0.4876, 0.6617], ["O", 0.1687, 0.7576, 0.7176], ["B", 0.5438, 0.0061, 0.6613], ["O", 0.9805, 0.9621, 0.6313], ["Sc", 0.234, 0.7746, 0.6727], ["O", 0.6747, 0.3329, 0.9644], ["O", 0.6434, 0.7941, 0.6324], ["Sc", 0.2396, 0.8171, 0.7593], ["O", 0.9565, 0.0209, 0.7137], ["B", 0.3739, 0.6444, 0.7875], ["O", 0.9624, 0.793, 0.7213], ["Sc", 0.3718, 0.2261, 0.7524], ["B", 0.4725, 0.2433, 0.9005], ["B", 0.0992, 0.4466, 0.9512], ["O", 0.0099, 0.6735, 0.6803], ["O", 0.1073, 0.2629, 0.6929], ["O", 0.6102, 0.3111, 0.9101], ["O", 0.7327, 0.421, 0.6952], ["Sc", 0.781, 0.1382, 0.8614], ["O", 0.2285, 0.4878, 0.8775], ["O", 0.6781, 0.1075, 0.6719], ["Sc", 0.6525, 0.1553, 0.9363], ["Sc", 0.9965, 0.0655, 0.7618], ["O", 0.9798, 0.3128, 0.8651], ["O", 0.8602, 0.6543, 0.9111], ["O", 0.3452, 0.684, 0.9656], ["B", 0.0869, 0.1495, 0.7103], ["O", 0.8362, 0.6622, 0.9654], ["O", 0.0834, 0.9398, 0.858], ["O", 0.815, 0.088, 0.7786], ["O", 0.5268, 0.2682, 0.7237], ["B", 0.0616, 0.3483, 0.6807], ["Sc", 0.1832, 0.1249, 0.8818], ["B", 0.236, 0.5532, 0.9031], ["B", 0.0688, 0.8077, 0.8487], ["O", 0.9154, 0.2996, 0.6749], ["O", 0.3215, 0.1577, 0.9637], ["O", 0.1643, 0.3745, 0.631], ["O", 0.0743, 0.4362, 0.8061], ["O", 0.5032, 0.9947, 0.6327], ["O", 0.1244, 0.4844, 0.9229], ["Sc", 0.8263, 0.6587, 0.7692], ["B", 0.4969, 0.5065, 0.7948], ["O", 0.0924, 0.2973, 0.7696], ["O", 0.4952, 0.9951, 0.9647], ["O", 0.2953, 0.7102, 0.7931], ["O", 0.5158, 0.5069, 0.9634], ["O", 0.6308, 0.6314, 0.9116], ["Sc", 0.9585, 0.9288, 0.8196], ["B", 0.2438, 0.995, 0.6469], ["O", 0.1854, 0.1705, 0.7316], ["O", 0.8542, 0.6961, 0.6326], ["O", 0.7001, 0.352, 0.6329], ["O", 0.1638, 0.8196, 0.9638], ["B", 0.6159, 0.7201, 0.701], ["O", 0.0619, 0.1602, 0.906], ["Sc", 0.5029, 0.6647, 0.9399], ["O", 0.5155, 0.5308, 0.6315], ["B", 0.9094, 0.8347, 0.647], ["O", 0.1522, 0.3637, 0.9641], ["O", 0.5608, 0.0357, 0.8625], ["O", 0.49, 0.7052, 0.7114], ["B", 0.6621, 0.3996, 0.7208], ["O", 0.9872, 0.987, 0.9638], ["O", 0.6927, 0.144, 0.7419], ["B", 0.7956, 0.0952, 0.8093], ["Sc", 0.5074, 0.0569, 0.723], ["O", 0.8373, 0.1562, 0.6319], ["O", 0.1189, 0.1044, 0.7986], ["O", 0.1937, 0.0046, 0.9221], ["B", 0.5861, 0.6595, 0.6464], ["O", 0.4208, 0.1479, 0.8774], ["O", 0.4067, 0.3593, 0.7878], ["O", 0.1884, 0.8583, 0.6309], ["O", 0.0127, 0.4884, 0.9657], ["B", 0.1651, 0.5013, 0.6422], ["B", 0.4557, 0.7394, 0.7377], ["B", 0.0188, 0.3611, 0.7808], ["O", 0.1563, 0.4929, 0.6735], ["B", 0.7936, 0.1926, 0.7621], ["O", 0.3979, 0.5559, 0.8064], ["B", 0.8853, 0.8569, 0.7054], ["Sc", 0.9982, 0.8308, 0.9394], ["O", 0.8943, 0.8689, 0.7785], ["Sc", 0.8945, 0.0656, 0.9301], ["O", 0.8303, 0.0168, 0.829], ["O", 0.7117, 0.4958, 0.7428], ["O", 0.3483, 0.0327, 0.7534], ["O", 0.6384, 0.5867, 0.7938], ["O", 0.4342, 0.8526, 0.7412]]}, "definitions": "The barrier for holes is the channel's valence edge less the insulator's, and that for electrons is the insulator's conduction edge less the channel's. By our own rule, the glass's valence edge passes over one filled level for every 20 anions, which in oxides usually puts it 0.2 to 0.7 eV under the highest, and with nitrogen can put it further. Its conduction edge passes over up to as many empty levels that are spread over fewer than ten atoms.", "run_times": ["r²SCAN and HSE06 on the channel's crystal (8 atoms): 8 s on 16 vCPUs (Intel Xeon).", "melt, quench and vibrations of the glass with PET-MAD, 6 runs (120 atoms): 2,357 to 3,299 s each on 4 vCPUs (AMD EPYC).", "r²SCAN relaxation of the glass in the DFT code, 6 runs (120 atoms): 150 to 556 s each on 16 vCPUs (AMD EPYC).", "levels of the glass in the DFT code, once with HSE06 and twice with dielectric-dependent PBE0, 6 runs (120 atoms): 279 to 596 s each on 16 vCPUs (AMD EPYC, Intel Xeon).", "melt and quench of the insulator on the channel with PET-MAD, 10 runs (290 atoms): 1,171 to 2,320 s each on 16 vCPUs (AMD EPYC, Intel Xeon).", "r²SCAN relaxation of the stack in the DFT code, 10 runs (386 atoms): 237 to 563 s each on 16 vCPUs (AMD EPYC, Intel Xeon)."]}